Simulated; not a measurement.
{"formula": "HfCd", "space_group": "P4/nmm", "property": "Bader charges", "method": {"name": "r²SCAN, with Bader's analysis of the density", "program": "our DFT code", "known_error": "In our tests on over 100 crystals, our DFT code's and VASP's mean charges of an element differed by 0.01 e in the median, and by about 0.3 e at most, in perchlorates, where our DFT code's match a calculation with all the electrons."}, "notes": ["A Bader charge is not an oxidation state: in a salt it's usually smaller, and in an alloy it also counts how the atoms share the space.", "Our own script averages the atoms' charges, and gives any maximum of the density on a bond between two like atoms of a non-metal or metalloid to those atoms.", "Electrons between the atoms, as in an electride, count as an atom's unless the density has a maximum there.", "The values leave out spin–orbit coupling."], "values": {"mean_charges_e": {"Hf": 0.47, "Cd": -0.4}, "mean_basin_volumes_Å3": {"Hf": 19.7, "Cd": 22.6}, "electrons_outside_the_atoms_per_formula_unit": 0.07}, "structure": {"origin_choice": 2, "cell": {"a": 3.056, "c": 9.123}, "sites": [["Hf", "2c", 0.25, 0.25, 0.1191], ["Cd", "2c", 0.25, 0.25, 0.6218]], "relaxed_in": "r²SCAN", "starting_structure": "a calculated one from the Materials Project"}, "ground_state": {"method": "r²SCAN", "program": "our DFT code", "energy_above_hull_meV_per_atom": 0, "magnetic_order": "none"}, "notes_on_the_results": {"notes": ["The density has maxima away from the nuclei, whose 0.07 electrons per formula unit belong to no atom."]}, "run_times": {"this_property": ["Our DFT code, r²SCAN single point with Bader charges (4 atoms, 2,420 k-points): 28 s on 4 vCPUs (AMD EPYC)."]}}